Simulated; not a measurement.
{"formula": "Mn3Ta2O8", "space_group": "I4_1/a", "property": "relaxed structure and formation energy", "method": {"name": "r²SCAN+U (U = 1.7 eV on Mn)", "program": "dft", "known_error": "On oxides and halides with a U in our tests, it missed measured formation enthalpies by 0.03 eV per atom and volumes by 1% on average. Its competing phases and elements may have used any of our builds. Put on one zero, their energies agreed within 0.13 meV per atom in nine of ten, but about one magnetic run in fifty ended in another state."}, "notes": ["A learned potential took the relaxation's first steps, and DFT finished it. No distortion of lower symmetry was looked for, except any that an order of spins or orbitals brings, so the crystal may be unstable against one.", "The values with spin–orbit coupling rest on a further run, with no atom moved and the spins started along c. All the others leave it out.", "The hull is built from a list of measured and predicted phases of these elements, in the same method. Most of those were relaxed by a learned potential and then loosely by DFT, which in a few left the potential's cell as it was.", "The energies of the metals with a U, and of O₂, F₂ and Cl₂, each have a shift that is fitted to measured formation enthalpies.", "A label such as Mn1 counts that element's sites, in the structure's order.", "The formation energy is relative to Mn's fitted energy, bcc Ta and O₂'s fitted energy.", "A real form can lie above another if it is made at high pressure or temperature. DFT can also misrank two forms, as r²SCAN puts rutile above anatase, and hcp Co above bcc.", "In our tests on oxides of divalent Mn or Ni, the gap in r²SCAN with a U was mostly too narrow, by up to 1.8 eV.", "r²SCAN+U can choose the wrong magnetic order, or give one to a crystal that really has none."], "values": {"formation_energy_eV_per_atom": -2.684, "energy_above_hull_meV_per_atom": 24, "band_gap_eV": 2.91, "gap_is_direct": false, "least_direct_gap_eV": 2.93, "density_g_per_cm3": 6.96, "volume_Å3_per_atom": 12.01, "magnetic_order": "antiferromagnetic", "kind_of_order_is_decided_in_this_method": true, "net_moment_μB_per_formula_unit": 0.0, "formation_energy_with_spin_orbit_eV_per_atom": -2.682, "band_gap_with_spin_orbit_eV": 2.88, "dimensions_of_bonding": 3, "is_polar": false, "nearest_neighbours_Å": {"Ta–O": 1.93, "Mn–O": 2.0}, "neighbours": {"Mn1": "4 O at 2.00 Å [MnO₄ tetrahedron, angles 106 to 117°]", "Mn2": "8 O (4 at 2.21 and 4 at 2.65 Å)", "Mn3": "7 O at 2.01 to 2.77 Å", "Ta": "6 O at 1.93 to 2.13 Å [TaO₆ octahedron, uneven bonds, angles 74 to 107°]", "O1": "2 Mn at 2.00 and 2.59 Å and 2 Ta at 2.02 and 2.13 Å", "O2": "1 Ta at 1.93 Å and 3 Mn (1 at 2.14, 1 at 2.21 and 1 at 2.37 Å)", "O3": "1 Ta at 1.94 Å and 3 Mn (1 at 2.01, 1 at 2.06 and 1 at 2.65 Å)", "O4": "2 Ta at 1.93 and 2.02 Å (149° apart) and 2 Mn at 2.55 and 2.77 Å"}, "shortest_distances_of_other_pairs_Å": {"Ta–Ta": 3.31, "Mn–Ta": 3.31, "Mn–Mn": 3.34}, "lowest_mixture_of_other_formulas": [{"formula": "Mn4Ta2O9", "space_group": "P-3c1", "share_of_atoms": 0.769, "formation_energy_eV_per_atom": -2.62, "structure_is_from": "the Materials Project"}, {"formula": "MnTa2O6", "space_group": "Pbcn", "share_of_atoms": 0.231, "formation_energy_eV_per_atom": -3.002, "structure_is_from": "the Materials Project"}], "energy_above_that_mixture_meV_per_atom": 24}, "measured": ["Measured at 100 K: a = 11.213 Å and c = 9.772 Å (Rickert et al., Inorganic Chemistry, 2015; COD 4343261). The relaxed volume is 1.7% larger. In the measured cell, the relaxed fractional coordinates put every atom within 0.08 Å of its measured place.", "Measured: volume 11.81 Å³/atom (100 K, diffraction)."], "structure": {"origin_choice": 2, "cell": {"a": 11.274, "c": 9.83}, "sites": [["Mn", "4a", 0, 0.25, 0.125], ["Mn", "4b", 0, 0.25, 0.625], ["Mn", "16f", 0.1156, 0.0443, 0.4065], ["Ta", "16f", 0.0762, 0.0549, 0.8705], ["O", "16f", 0.0374, 0.3968, 0.0194], ["O", "16f", 0.0504, 0.3785, 0.466], ["O", "16f", 0.062, 0.4472, 0.7534], ["O", "16f", 0.1777, 0.4609, 0.2454]], "relaxed_in": "r²SCAN+U (U = 1.7 eV on Mn)", "before_relaxation": {"source": "a measured one from the Crystallography Open Database", "space_group": "I4_1/a", "origin_choice": 2, "cell": {"a": 11.213, "c": 9.772}, "sites": [["Mn", "4a", 0, 0.25, 0.125], ["Mn", "4b", 0, 0.25, 0.625], ["Mn", "16f", 0.1206, 0.0479, 0.4031], ["Ta", "16f", 0.0776, 0.0562, 0.8703], ["O", "16f", 0.0371, 0.3971, 0.0187], ["O", "16f", 0.0491, 0.379, 0.4598], ["O", "16f", 0.0589, 0.4478, 0.7507], ["O", "16f", 0.1828, 0.4632, 0.2421]]}}, "notes_on_the_results": {"notes": ["Through its 4 O, Mn1 shares corners with 4 Mn (Mn–O–Mn 113°) and 8 Ta. Through its 8 O, Mn2 shares edges with 8 Mn and 4 Ta. Through its 7 O, Mn3 shares edges with 5 Mn and 4 Ta, and corners with 1 Mn and 2 Ta. Through its 6 O, Ta shares edges with 5 Mn and 1 Ta, and corners with 4 Mn and 2 Ta (Ta–O–Ta 149°).", "Another structure of this formula, one built by analogy with a form of Zn₂MnTa₂O₈, in space group C2/c, lies 19 meV per atom below the crystal. That structure has a formation energy of −2.702 eV per atom and 12.0 Å³ per atom, and is listed with 26 atoms in its primitive cell. On its own mesh of k-points, that structure's gap is 3.3 eV in r²SCAN+U (a full calculation may find another magnetic order, and a gap that differs by about 1 eV).", "The relaxed crystal is itself among the listed phases, one from the Materials Project, and the Materials Project or the COD lists a sample in its space group.", "Occupations of the d shells' natural orbitals, out of 1 for each spin, with U = 1.7 eV on Mn: Mn1, majority 1.00, 0.99, 0.98 × 2, 0.97 and minority 0.09, 0.08 × 2, 0.04 × 2; Mn2, majority 1.00 × 3, 0.99 × 2 and minority 0.06 × 2, 0.05, 0.03, 0.02; Mn3, majority 1.00 × 2, 0.99 × 2, 0.97 and minority 0.10, 0.06, 0.04 × 2, 0.03.", "The band gap is indirect, from the zone-boundary point k = (0.5, 0.5, 0.5) to Γ. The least direct gap lies at the zone-boundary point k = (0.5, 0.5, 0). Here k is in the reciprocal axes of the conventional cell."]}, "run_times": {"relaxation_and_ground_state": ["The learned potential PET-OMat, first guess at the structure, which DFT may not use (52 atoms): 11 s on 4 vCPUs (Intel Xeon).", "r²SCAN+U single point, 5 runs (52 atoms, spin-polarised): from 67 s (3×3×3 k-mesh) to 3.1 min (4×4×4 k-mesh) on 4 vCPUs, summing to 11 min.", "r²SCAN+U relaxation (52 atoms, 3×3×3 k-mesh, spin-polarised, 7 steps): 80 s on 4 vCPUs (AMD EPYC 9R45).", "r²SCAN+U single point, 63 runs (spin-polarised, light settings): from 11 s to 48 s (both of those: 52 atoms, 3×3×3 k-mesh) on 16 vCPUs, summing to 29 min.", "r²SCAN+U single point with band energies, 3 runs (52 atoms, spin-polarised): from 34 s (16 k-points, bands at 9 k-points) to 83 s (4×4×4 k-mesh, bands at 27 k-points) on 16 vCPUs (AMD EPYC), summing to 3.3 min.", "r²SCAN+U+SOC single point with band energies (52 atoms, 16 k-points, bands at 9 k-points): 9.2 min on 16 vCPUs (AMD EPYC).", "Together these used 12 vCPU-hours."]}}